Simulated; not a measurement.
{"series": "Substitutional C at the 90° Shockley partial (double period) in diamond-cubic elements", "what_changes": "the host", "about": "These values are gathered from the members' own records, and the series may have further members that aren't given here. A pair of members is compared in the methods that have both. The methods disagree on it if two put it in opposite orders, each by more than any stated margin, and it's otherwise too close to tell if one is within that margin. Signs are counted likewise. A percentage is null where the mean size is within the margin. Agreement between methods doesn't show that they're right.", "quantities": [{"quantity": "the binding energy at the best place found, with the Fermi level at mid-gap unless a note says otherwise, in eV (positive for attraction)", "methods_and_checks": ["Plane-wave PAW DFT, on periodic arrays of dislocations 1 to 4 nm apart. r²SCAN relaxed the structures, and the other methods are single points. This kind of calculation missed its small check against measurements. In Si, r²SCAN binds neutral O 44% and neutral B 90% more strongly than measured, and neutral Au 53% more weakly, though measurements average over sites. A weaker check of sites, mostly against images of nitride alloys, passed with 9 of 10: in eight cases in GaN, AlN and diamond (four from one experiment) r²SCAN puts the solute on the observed side of the core, as its size alone would, and in GaN it picks the dislocation that gathers more Al, but not the one that gathers more Mg. Binding energies in other hosts, and the charge levels, are unchecked."], "members": [{"member": "Si", "r²SCAN": 0.9, "HSE06": 0.93, "dielectric-dependent r²SCAN hybrid": 0.92}, {"member": "Ge", "note": "Its record lists doubts.", "r²SCAN": 0.78, "HSE06": 0.83, "dielectric-dependent r²SCAN hybrid": 0.81}], "agreement": {"margin": 0.03, "all methods": {"on_each_member's_sign": {"agree": 2, "disagree": 0}, "on_each_pair's_order": {"agree": 1, "disagree": 0}}, "HSE06 against r²SCAN": {"on_each_member's_sign": {"agree": 2, "disagree": 0}, "on_each_pair's_order": {"agree": 1, "disagree": 0}, "mean_difference": 0.04, "mean_absolute_difference_as_percent_of_the_mean_size": 4.8, "mean_absolute_difference_in_changes_between_members_as_percent_of_their_mean_size": 16.7}, "dielectric-dependent r²SCAN hybrid against r²SCAN": {"on_each_member's_sign": {"agree": 2, "disagree": 0}, "on_each_pair's_order": {"agree": 1, "disagree": 0}, "mean_difference": 0.025, "mean_absolute_difference_as_percent_of_the_mean_size": 3.0, "mean_absolute_difference_in_changes_between_members_as_percent_of_their_mean_size": 8.3}}}]}